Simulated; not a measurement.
{"formula": "AsSeS", "space_group": "P2_1", "property": "band gap under pressure", "method": {"name": "r²SCAN+rVV10, from cells of slightly less and more volume with the shape and atoms relaxed, at 0 K", "program": "dft", "known_error": "In our tests of r²SCAN on nine mostly stiff crystals without moments, the gap's dE/d ln V was on average 1.0 eV from the measured one and its dE/dP 7 meV per GPa, though a soft crystal's error per GPa can be many times that."}, "notes": ["Its molecules, chains or layers are only weakly bound to one another, so the modulus, and any slope per GPa, is rough.", "The remaining notes are on the crystal's structure and ground state.", "The gap in r²SCAN+rVV10 is typically 20 to 30% too narrow, by our tests."], "caution": "The crystal's structure or ground state is in some doubt; see the notes after the results.", "values": {"gap_slope_with_pressure_meV_per_GPa": -191, "gap_slope_with_log_volume_eV": 2.39, "least_direct_gap_slope_with_log_volume_eV": 2.46, "hydrostatic_bulk_modulus_GPa": 12.5}, "structure": {"cell": {"a": 6.556, "b": 7.584, "c": 6.626, "beta": 103.28}, "sites": [["As", "2a", 0.2211, 0, 0.3052], ["As", "2a", 0.2375, 0.5078, 0.1132], ["Se", "2a", 0.1043, 0.4035, 0.6061], ["Se", "2a", 0.3041, 0.6287, 0.7955], ["S", "2a", 0.1144, 0.0592, 0.9633], ["S", "2a", 0.3796, 0.7331, 0.324]], "relaxed_in": "r²SCAN+rVV10", "starting_structure": "a calculated one from the Alexandria database"}, "ground_state": {"method": "r²SCAN+rVV10", "program": "dft", "energy_above_hull_meV_per_atom": 82, "band_gap_eV": 1.35, "magnetic_order": "none"}, "notes_on_the_results": {"notes": ["With 2% less and more volume (steps of 0.02 in ln V), and the shape and atoms relaxed, the pressure changes by +0.27 and −0.23 GPa, which is a bulk modulus of 12.5 GPa. Each 1% of volume changes a by 0.31%, b by 0.38% and c by 0.42%, and the angles too.", "The r²SCAN+rVV10 gap changes by −46 meV when squeezed and by +50 meV when stretched, so dE/d ln V is 2.39 eV and dE/dP is −190.9 meV per GPa.", "The least direct gap changes by −49 meV when squeezed and by +49 meV when stretched, so its dE/d ln V is 2.46 eV and its dE/dP is −196.5 meV per GPa.", "The remaining notes are on the crystal's structure and ground state.", "The crystal's relaxation moved far from the starting structure."]}, "run_times": {"this_property": ["r²SCAN+rVV10 relaxation in a fixed cell, 9 runs (12 atoms, 126 k-points): from 29 s (4 steps) to 84 s (9 steps) on 16 vCPUs (AMD EPYC), summing to 7.0 min.", "r²SCAN+rVV10 single point with band energies, 3 runs (12 atoms, 36 k-points): from 12 s (bands at 59 k-points) to 17 s (bands at 58 k-points) on 16 vCPUs (AMD EPYC), summing to 42 s.", "Together these used 2.1 vCPU-hours."]}}